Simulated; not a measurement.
{"formula": "Sn4GeTe4Se", "space_group": "R3m", "property": "piezoelectric response", "method": {"name": "r²SCAN+rVV10, from the Berry phases and stresses of strained cells, the Born charges and the vibrations at Γ, at 0 K, with the response to a field in r²SCAN", "program": "dft", "known_error": "In our tests of r²SCAN on three crystals like wurtzite, d₃₃ was 2 to 20% from the measured one, and a soft crystal's coefficients, or those whose electrons' and atoms' parts largely cancel, can be much further off."}, "notes": ["The coefficients are the independent ones of one domain, in Voigt's notation, with x along a and y in the plane of a and b. e is for a held strain, and d for a free crystal. Both change sign in the inverted crystal.", "The remaining notes are on the crystal's structure and ground state.", "The ground state's two gaps alone don't show whether spin–orbit coupling has inverted the bands.", "With spin–orbit coupling a gap in r²SCAN+rVV10 is usually too narrow, unless the bands are inverted, so it needn't be nearer the real one than the gap without."], "caution": "Some of these results are doubtful; see the notes after them.", "structure": {"cell": {"a": 4.357, "c": 54.724}, "sites": [["Sn", "3a", 0, 0, 0], ["Sn", "3a", 0, 0, 0.1933], ["Sn", "3a", 0, 0, 0.4033], ["Sn", "3a", 0, 0, 0.5966], ["Ge", "3a", 0, 0, 0.8021], ["Te", "3a", 0, 0, 0.1089], ["Te", "3a", 0, 0, 0.3023], ["Te", "3a", 0, 0, 0.7056], ["Te", "3a", 0, 0, 0.899], ["Se", "3a", 0, 0, 0.501]], "relaxed_in": "r²SCAN+rVV10", "starting_structure": "a calculated one from the Materials Project"}, "values": {"largest_longitudinal_e_C_per_m2": 10.3, "largest_longitudinal_d_pC_per_N": null, "largest_shear_d_pC_per_N": null, "size_of_hydrostatic_d_pC_per_N": 73.0, "largest_longitudinal_g_mV_m_per_N": 99.3, "largest_thickness_coupling_k2_percent": 43.7, "largest_shear_thickness_coupling_k2_percent": 66.1, "largest_clamped_film_e31f_C_per_m2": null, "largest_harvesting_figure_GPa": null, "e_C_per_m2": {"e15": -10.7, "e22": 2.02, "e31": -0.73, "e33": -3.73}, "d_pC_per_N": null, "elastic_constants_GPa": {"C11": 82.7, "C12": 20.5, "C13": 24.5, "C33": 41.8, "C44": 13.9, "C14": 13.3}}, "ground_state": {"method": "r²SCAN+rVV10", "program": "dft", "energy_above_hull_meV_per_atom": 28, "magnetic_order": "none"}, "notes_on_the_results": {"notes": ["Strain coefficients, for a free crystal, as calculated but too unsure to count: d₁₅ = −1189, d₂₂ = −222, d₃₁ = 19.5 and d₃₃ = −112 pC/N.", "The longitudinal e is largest in size along (x, y, z) = (0.00, −0.81, 0.59), at −10.33 C/m². Of that, +0.96 comes from the electrons with the atoms held, and −11.29 from the atoms' shifts, to which the vibration at 26 cm⁻¹ (41% Ge, 30% Te and 22% Sn, by kinetic energy) gives −6.35.", "A plate's most nearly longitudinal thickness vibration has a coupling k² of up to 43.7%, with the plate's normal along (x, y, z) = (0.00, 0.56, 0.83). Along it, the static permittivity with the cell held is 195, and the stiffness against stretching is 43 GPa. A shear thickness vibration's k² is up to 66.1%, with the normal along (x, y, z) = (0.00, 0.98, 0.20). Its motion is along (x, y, z) = (0.00, 0.14, 0.99), with an e of 10.35 C/m² in size and a stiffness at zero field of 14.8 GPa. The static permittivity along that normal is 421.", "A clamped film's transverse coefficient e₃₁,f is too unsure to count as a result, since a small error in the forces would change it by more than a quarter.", "The strain coefficients d are too unsure to count one by one, since together they would change by more than a quarter with C₁₁, C₂₂, … C₆₆ each 1 GPa stiffer and the vibrations stiffer by their likely error. Most of that change comes from the vibrations, the lowest of which is at 26 cm⁻¹. So stiffened, the largest longitudinal d would be 297 pC/N and the largest shear coefficient would be 617 pC/N. A plate's largest voltage coefficient g is less sensitive, and is 99.3 mV m/N in size, with the field along c. The hydrostatic coefficient, which is the polarisation that an equal pressure on all sides gives, is less sensitive, and is 73.0 pC/N in size. For a field along the polar axis, in whichever sense gives the larger result, the least of the three principal strain coefficients is −19.5 pC/N.", "Those oversensitive figures came out as follows: e₃₁,f 12.31 C/m², e₃₁,f²/ε 30.7 GPa, the largest longitudinal d 597.7 pC/N and the largest shear coefficient 1269.1 pC/N.", "A run warned that its k-mesh is coarse for the Berry phase, since the states at two neighbouring points overlap by only 0.56. So e and the figures that follow from it may be off, by an amount that we haven't tested.", "Spin–orbit coupling more than halves the gap in r²SCAN+rVV10, so these values, which leave it out, may be far off.", "The remaining notes are on the crystal's structure and ground state.", "In r²SCAN+rVV10, a gap as narrow as this crystal's is often half the real one, or less."]}, "run_times": {"this_property": ["r²SCAN+rVV10 finite-difference Γ-point phonons with their ground state, 2 runs (10 atoms): 66 s (169 k-points) and 6.5 min (675 k-points) on 16 vCPUs (AMD EPYC).", "r²SCAN DFPT permittivity and Born charges with their ground state (10 atoms, 169 k-points, 675-point k-mesh for the density and further k-points of its own for the field's response): 14 s on one H100 GPU.", "r²SCAN+rVV10 single point with Berry-phase polarisation (10 atoms, 11×11×11 k-mesh): 4 s on one H100 GPU.", "r²SCAN+rVV10 single point with Berry-phase polarisation (10 atoms, 11×11×11 k-mesh): 2.4 min on 16 vCPUs (Intel Xeon).", "r²SCAN+rVV10 single point with Berry-phase polarisation, 3 runs (10 atoms, 11×11×11 k-mesh): 3.8 to 17 min each on 4 vCPUs, summing to 30 min.", "Together these used 4.7 vCPU-hours and 18 s of an H100."]}}